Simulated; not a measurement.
{"formula": "Nb4NiAs", "space_group": "P4/mcc", "property": "Bader charges", "method": {"name": "r²SCAN, with Bader's analysis of the density", "program": "our DFT code", "known_error": "In our tests on over 100 crystals, our DFT code's and VASP's mean charges of an element differed by 0.01 e in the median, and by about 0.3 e at most, in perchlorates, where our DFT code's match a calculation with all the electrons."}, "notes": ["A Bader charge is not an oxidation state: in a salt it's usually smaller, and in an alloy it also counts how the atoms share the space.", "Our own script averages the atoms' charges, and gives any maximum of the density on a bond between two like atoms of a non-metal or metalloid to those atoms.", "Electrons between the atoms, as in an electride, count as an atom's unless the density has a maximum there."], "structure": {"cell": {"a": 6.224, "c": 5.052}, "sites": [["Nb", "8m", 0.1513, 0.3325, 0], ["Ni", "2a", 0, 0, 0.25], ["As", "2c", 0.5, 0.5, 0.25]], "relaxed_in": "r²SCAN", "starting_structure": "a calculated one from the Alexandria database"}, "values": {"mean_charges_e": {"Nb": 0.62, "Ni": -1.26, "As": -1.21}, "mean_basin_volumes_Å3": {"Nb": 16.4, "Ni": 14.5, "As": 17.8}}, "ground_state": {"method": "r²SCAN", "program": "our DFT code", "energy_above_hull_meV_per_atom": 82, "magnetic_order": "none"}, "run_times": {"this_property": ["Our DFT code, r²SCAN single point with Bader charges (12 atoms, 432 k-points): 73 s on 4 vCPUs (Intel Xeon)."]}}